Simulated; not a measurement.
{"formula": "NiCoTe2", "space_group": "Ibam", "property": "relaxed structure and formation energy", "method": {"name": "r²SCAN+rVV10", "program": "dft", "known_error": "On layered crystals in our tests, it missed measured formation enthalpies by 0.08 eV per atom and volumes by 1.9% on average. Its competing phases and elements may have used any of our builds. Put on one zero, their energies agreed within 0.13 meV per atom in nine of ten, but about one magnetic run in fifty ended in another state."}, "notes": ["A learned potential took the relaxation's first steps, and DFT finished it. No distortion of lower symmetry was looked for, except any that an order of spins or orbitals brings, so the crystal may be unstable against one.", "The values with spin–orbit coupling rest on a further run, with no atom moved and the spins started along c. All the others leave it out.", "The hull is built from a list of measured and predicted phases of these elements, in the same method. Most of those were relaxed by a learned potential and then loosely by DFT, which in a few left the potential's cell as it was.", "In our tests the cohesive energies of 22 transition metals missed by 0.4 eV per atom on average, and a compound carries its elements' errors in proportion.", "The states at the Fermi level are averaged over about 0.1 eV.", "The formation energy is relative to ferromagnetic fcc Ni, ferromagnetic fcc Co (lower in r²SCAN+rVV10 than its usual form) and trigonal Te.", "r²SCAN+rVV10 can give a metal moments that are too large, or that the real one lacks, and can choose the wrong order.", "r²SCAN puts the magnetic metals Cr, Fe and Co too low in energy beside many of their compounds, so this crystal's energy above the hull may be too high."], "caution": "Some of these results are doubtful; see the notes after them.", "structure": {"cell": {"a": 5.351, "b": 12.343, "c": 5.203}, "sites": [["Ni", "4a", 0, 0, 0.25], ["Co", "4b", 0.5, 0, 0.25], ["Te", "8j", 0.2521, 0.3633, 0]], "relaxed_in": "r²SCAN+rVV10", "before_relaxation": {"source": "a calculated one from the Alexandria database", "space_group": "Ibam", "cell": {"a": 5.26, "b": 12.339, "c": 5.305}, "sites": [["Ni", "4a", 0, 0, 0.25], ["Co", "4b", 0.5, 0, 0.25], ["Te", "8j", 0.2419, 0.3642, 0]]}}, "values": {"formation_energy_eV_per_atom": -0.081, "energy_above_hull_meV_per_atom": 113, "cohesive_energy_eV_per_atom": 3.81, "band_gap_eV": 0.0, "states_at_fermi_level_per_eV_per_atom": 0.54, "unenhanced_sommerfeld_coefficient_mJ_per_K2_per_mol_of_atoms": 1.26, "density_g_per_cm3": 7.21, "volume_Å3_per_atom": 21.48, "magnetic_order": "antiferromagnetic", "kind_of_order_is_decided_in_this_method": true, "net_moment_μB_per_formula_unit": 0.0, "formation_energy_with_spin_orbit_eV_per_atom": -0.074, "band_gap_with_spin_orbit_eV": 0.0, "states_at_fermi_level_with_spin_orbit_per_eV_per_atom": 0.56, "dimensions_of_bonding": 2, "is_polar": false, "nearest_neighbours_Å": {"Ni–Te": 2.51, "Co–Te": 2.52}, "neighbours": {"Ni": "4 Te at 2.51 Å, 2 Ni at 2.60 Å and 2 Co at 2.68 Å [NiTe₄ tetrahedron, angles 96 to 118°]", "Co": "4 Te at 2.52 Å, 2 Co at 2.60 Å and 2 Ni at 2.68 Å [CoTe₄ tetrahedron, angles 96 to 118°]", "Te": "2 Ni at 2.51 Å and 2 Co at 2.52 Å"}, "lowest_mixture_of_other_formulas": [{"formula": "Ni2CoTe4", "space_group": "Imma", "share_of_atoms": 0.875, "formation_energy_eV_per_atom": -0.221, "structure_is_by_analogy": true}, {"formula": "Co", "share_of_atoms": 0.125}], "energy_above_that_mixture_meV_per_atom": 113}, "notes_on_the_results": {"notes": ["Through its 4 Te, Ni shares edges with 2 Ni and 2 Co, and corners with 4 Co. Through its 4 Te, Co shares edges with 2 Ni and 2 Co, and corners with 4 Ni.", "The strongest bonds, judged by their lengths, form layers, and the shortest contact between those is Te–Te at 3.82 Å.", "Another structure of this formula, one from the Materials Project in space group P-3m1, lies 10 meV per atom below the crystal. That structure has a formation energy of −0.091 eV per atom and 18.3 Å³ per atom, and is listed with 4 atoms in its primitive cell. On its own mesh of k-points, that structure's gap is zero in r²SCAN+rVV10 (a full calculation may find another magnetic order, and a gap that differs by about 1 eV).", "Against the structure on which the magnetic orders were first compared, the lowest one's relaxation strains the crystal by up to 3.0%."]}, "run_times": {"relaxation_and_ground_state": ["The learned potential PET-OMat, first guess at the structure, which DFT may not use (8 atoms): 29 s on 4 vCPUs (AMD EPYC).", "r²SCAN+rVV10 single point, 2 runs (8 atoms): 12 s (72 k-points, spin-polarised) and 13 s (256 k-points, light settings) on 4 vCPUs (AMD EPYC).", "r²SCAN+rVV10 single point, 24 runs (spin-polarised, light settings): from 7 s (8 atoms, 245 k-points) to 29 s (16 atoms, 128 k-points) on 16 vCPUs (AMD EPYC), summing to 6.8 min.", "r²SCAN+rVV10 relaxation, 8 runs: from 13 s (8 atoms, 240 k-points, 7 steps) to 67 s (16 atoms, 294 k-points, spin-polarised, 4 steps) on 16 vCPUs (AMD EPYC), summing to 5.5 min.", "r²SCAN+rVV10 single point with band energies (16 atoms, 294 k-points, bands at 152 k-points, spin-polarised): 92 s on 16 vCPUs (AMD EPYC).", "r²SCAN+rVV10 single point with density of states (16 atoms, 64 k-points, 512-point k-mesh for the density of states, spin-polarised): 44 s on 16 vCPUs (AMD EPYC).", "r²SCAN+rVV10+SOC single point with density of states (16 atoms, 64 k-points, 512-point k-mesh for the density of states): 1.8 min on 16 vCPUs (AMD EPYC).", "Together these used 4.4 vCPU-hours."]}}